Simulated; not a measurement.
{"formula": "C12H12CdCl2N2O2", "space_group": "P-1", "property": "point defect", "of": {"defect": "H vacancy", "site": ["H", "2i", 0.0793, 0.9075, 0.6972]}, "method": {"name": "HSE06 supercell at one k-point, with the atoms held where r²SCAN+rVV10 left them after a search in PBEsol, and corrected for its size", "program": "VASP 6.6.1, with our DFT code for the band gap and the permittivities, and pydefect 0.10.1 for the correction"}, "notes": ["Only the nearest neighbours are listed, so longer bonds may be left out.", "The remaining notes are on the crystal's structure and ground state.", "The gap in r²SCAN+rVV10 is typically 20 to 30% too narrow, by our tests."], "caution": "Some of these results are doubtful; see the notes after them.", "structure": {"cell": {"a": 3.853, "b": 7.893, "c": 9.94, "alpha": 84.09, "beta": 82.65, "gamma": 83.68}, "sites": [["N", "2i", 0.0152, 0.2154, 0.8044], ["H", "2i", 0.0288, 0.6018, 0.0533], ["H", "2i", 0.0793, 0.9075, 0.6972], ["H", "2i", 0.1955, 0.5969, 0.766], ["H", "2i", 0.184, 0.41, 0.3173], ["H", "2i", 0.4068, 0.6062, 0.1332], ["H", "2i", 0.3437, 0.7023, 0.5309], ["Cd", "1a", 0, 0, 0], ["C", "2i", 0.0201, 0.5129, 0.7345], ["C", "2i", 0.1206, 0.6152, 0.1507], ["C", "2i", 0.1922, 0.2409, 0.6866], ["C", "2i", 0.2687, 0.9464, 0.6127], ["C", "2i", 0.3564, 0.1147, 0.5943], ["C", "2i", 0.4128, 0.8327, 0.519], ["O", "2i", 0.2223, 0.4048, 0.6365], ["Cl", "2i", 0.4186, 0.178, 0.1001]], "relaxed_in": "r²SCAN+rVV10", "starting_structure": "a measured one from the Crystallography Open Database"}, "values": {"host_band_gap_eV": 3.65, "stable_charges": [1, 0, -1], "transition_levels": [{"charges": "+1/0", "above_valence_band_eV": 2.5, "below_conduction_band_eV": 1.14}, {"charges": "0/-1", "above_valence_band_eV": 2.58, "below_conduction_band_eV": 1.07}]}, "ground_state": {"method": "r²SCAN+rVV10", "program": "our DFT code", "energy_above_hull_meV_per_atom": 215, "magnetic_order": "none"}, "notes_on_the_results": {"notes": ["Charges from +3 to −1 were calculated, in a supercell of 124 atoms whose images lie 10.4 Å apart. There, at one mean-value k-point, away from Γ, VASP relaxed twelve defect structures with PBEsol, and then, with r²SCAN+rVV10, the best at each charge that the defect held. A relaxation stops, often at its first step in the second functional, once it is predicted to gain under 4 meV more in the first or 8 meV in the second, and that gain is counted. One that runs out of steps may have up to 50 meV left. The size correction (after Kumagai and Oba) uses a static permittivity of 3.9 to 5.6 by axis. Of two sites it is on the one that is lowest at a charge of +1, by 0.24 eV in PBEsol. Its other charges were started only there, and on another site its levels may differ. Of the six sites that H has, only three were calculated.", "VASP then ran HSE06 on three of the defect's structures and on the perfect cell, with the atoms held. Those are the states that were stable in r²SCAN or might become so, and the hybrid hasn't tested any other charge. The valence-band top is the perfect cell's highest level, moved by r²SCAN's step from its k-point to the true top, and the gap of 3.6 eV is HSE06's by our DFT code.", "As the Fermi level rises through the gap, the defect's charge goes from +1 to 0, then −1. (+1/0) lies 2.50 eV above the valence-band top and 1.14 eV below the conduction-band bottom. (0/−1) lies 2.58 eV above the valence-band top and 1.07 eV below the conduction-band bottom.", "Counting from the valence-band top, the study from r²SCAN+rVV10's energies, in the same gap, has (+1/0) at 2.09 eV; (0/−1) at 2.71 eV.", "At a charge of +1, one Cl atom nearby moves 1.0 Å towards the site, and then has 1 C at 1.74 Å. At a charge of 0, with one unpaired electron and 72% of the atoms' spin on one C, its nearest C (at first 1.08 Å away) moves about 0.1 Å outwards. At a charge of −1, one Cd atom nearby moves 1.8 Å towards the site, and then has 1 C at 2.21 Å, 1 N at 2.29 Å and 2 Cl at 2.43 to 2.59 Å.", "It didn't settle on every site, so a lower one may have been missed.", "The charge 0 is stable by only 0.04 eV, which is within this method's error, so it may not be stable at all. HSE06 often makes so wide a gap too narrow, by a few tenths of an eV or, in the widest, by over 2 eV, so levels may lie further from one edge or both than is given, and one just inside the true gap may be missed."], "on_the_method": {"known_error": "This sort of defect wasn't checked systematically, but donors' levels deeper than 0.1 eV were 0.3 eV from measured ones on average, and anion vacancies' 0.5 eV."}}, "run_times": {"this_property": ["Our DFT code, r²SCAN single point, 2 runs (31 atoms): 6 s (36 k-points) and 13 s (144 k-points) on 16 vCPUs (AMD EPYC).", "Our DFT code, r²SCAN single point with band energies, 3 runs (31 atoms, 36 k-points): from 7 s (bands at 15 k-points) to 15 s (bands at 129 k-points) on 16 vCPUs (AMD EPYC), summing to 31 s.", "Our DFT code, HSE06 single point with band energies (31 atoms, 36 k-points, bands at 2 k-points): 2.0 min on 16 vCPUs (AMD EPYC).", "Our DFT code, r²SCAN single point with band energies (31 atoms, 64 k-points, bands at 4 k-points): 9 s on 16 vCPUs (AMD EPYC).", "Our DFT code, r²SCAN DFPT Γ-point phonons, permittivity and Born charges with their ground state (31 atoms, 36 k-points, further k-points of its own for the field's response): 54 s on 16 vCPUs (AMD EPYC).", "pydefect, finite-size charge corrections, 13 runs: 2 to 4 s each on 4 vCPUs, summing to 32 s.", "Its runs, timed or not, include those on the perfect crystal, and the semilocal search for the defect's structures."]}}